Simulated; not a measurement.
{"fragment": "SiClCH3", "formula": "SiCH3Cl", "face": "CoSi₂(110)", "about": "Part of a network of reactions for the thermal atomic layer deposition of CoSi2 on itself. The slab was cut from the crystal at rev-vdW-DF2's lattice (a = 5.349 Å), and is 7.6 Å thick, with its lowest 60% of atoms held and Co and Si outermost. In rev-vdW-DF2 its surface energy is 16% above that of the lowest face that was tried, (111), at chemical potentials midway between those of the film's equilibria with its two neighbouring solids. In rev-vdW-DF2's tests of this slab with Cl, CO and an adatom, a finer k-mesh than the energies' moved an energy of adsorption by up to 0.03 eV (1.8%), a wider cell (where the site was the same) by 0.02 eV (1.3%), and more held layers by 0.03 eV (1.8%), where the percentages are of those energies' mean size.", "method": "Plane-wave PAW DFT. rev-vdW-DF2 made the structures and vibrations, from starts that learned potentials proposed, and r²SCAN+rVV10, optB88-vdW and RPBE are single points on those structures. optB88-vdW is close kin to rev-vdW-DF2, so their agreement shows little, and RPBE has no dispersion, so it binds large fragments too weakly. A star marks what is adsorbed. Each fragment is alone in its cell on a clean face, where a film that grows is crowded and rough. Energies are electronic, with no zero-point energy unless they say so. The slab is Co30Si60, with its lowest 54 atoms held, in a cell of 1.21 nm² by 25 Å, with a dipole correction. Its k-mesh is 2×2 shifted for structures and 3×3 shifted for energies, which are extrapolated from a Gaussian smearing of 0.2 eV. Each energy had a search for lower electronic states. rev-vdW-DF2's also tested for a magnet, and the other methods have spin only where it found one. Free molecules and solids were relaxed in rev-vdW-DF2 too, in cells and meshes of their own, and each method has one cutoff for them and the slab. Atoms count as bonded within 1.22 times the sum of their covalent radii plus 0.1 Å, and hollows of different stacking aren't told apart. Wavenumbers are with the slab held still, so by the reduced mass the stretch of a bond to one of its atoms is too low, by up to about half where that atom is much the lighter.", "search": "The learned potential PET-MAD relaxed 112 starts, which were made by docking it at random sites. It then tried 64 changes to the lowest. Another learned potential relaxed 144 more starts. DFT relaxed 5 of the proposed structures.", "known_errors": ["Against 9 binding energies of H, O and small molecules on Ru, Rh and Ir, derived from measurements, the mean absolute error was 0.33 eV (29% of the mean size) in rev-vdW-DF2, 0.49 (43%) in r²SCAN+rVV10, 0.33 (29%) in optB88-vdW and 0.29 (25%) in RPBE. In rev-vdW-DF2, all of them were too strong. RPBE's error is mostly that of NH₃ and two alkanes, which it binds too weakly or not at all. In rev-vdW-DF2, 7 differences between them of over 0.2 eV (0.61 on average) were 25% off, and 100% had the right sign. So rev-vdW-DF2 missed our pass mark (0.2 eV and 25%, with differences under 50% off and 85% right in sign). Trends between faces are barely tested. No measured case had a halogen, a precursor or a large ligand, or was on Mo or a compound.", "A random 75 early fragments were searched again, about three times as hard and from another seed. In rev-vdW-DF2 that found a state over 0.1 eV lower (3% of a mean formation energy) in 6 of them, by at most 0.8 eV. The larger ones among them had had about 50 to 65 starts on PET-MAD, where later ones have 112."], "first_starts_that_became_something_else_on_PET-MAD": {"SiCH3* + Cl*": 6}, "formation_energy_eV": {"reaction": "CH4(g) + SiH4(g) + HCl(g) → SiClCH3* + 3 H2(g)", "rev-vdW-DF2": -1.41, "r²SCAN+rVV10": -1.53, "optB88-vdW": -1.41, "RPBE": -0.6, "range": "0.93 eV, 75% of their mean size (0.12 eV without RPBE)", "signs": "agree"}, "in_rev-vdW-DF2": {"bonded": "Si to 1 Co and 1 Si", "bonds_to_the_slab_Å": {"Si5–Co(s)": [2.22], "Si5–Si(s)": [2.4]}, "own_bonds_Å": {"C1–H2": 1.1, "C1–H3": 1.1, "C1–H4": 1.1, "C1–Si5": 1.88, "Si5–Cl6": 2.11}, "bader_charge_e": 0.14, "bader_charges_e": {"C1": -0.71, "H2": 0.03, "H3": 0.03, "H4": 0.04, "Si5": 1.51, "Cl6": -0.75}, "work_function_eV": {"clean": 5.09, "with_it": 4.88}, "d_band_centre_of_the_bonded_atoms_when_clean_eV": -1.17, "largest_move_of_a_slab_atom_Å": 0.16, "wavenumbers_cm-1": "38 57 84 125 147 179 196 277 467 684 732 779 1219 1388 1392 2938 3018 3032", "poses_and_their_eV_above_it_on_the_structures_mesh": [["Si to 1 Co and 1 Si", 0.0], ["Si to 1 Co and 2 Si; Cl to 1 Co", 0.09], ["Si to 2 Si", 0.16], ["Si to 1 Co and 2 Si; Cl to 1 Co", 0.22]], "structure_Å": "C1 0.00 0.00 3.39; H2 0.95 -0.44 3.06; H3 0.22 0.85 4.06; H4 -0.57 -0.75 3.96; Si5 -0.99 0.61 1.92; Cl6 -2.86 1.12 2.77; Co(s) -0.24 1.51 0.03; Si(s) -0.91 -0.91 0.06"}, "run_times": ["a search for a fragment's poses with the learned potential PET-MAD (96 atoms): 831 s on 16 vCPUs (AMD EPYC).", "relaxations with a learned potential, and not DFT (96 atoms): 26 s on one shared H100.", "rev-vdW-DF2 relaxation of a slab, 6 runs (90 to 96 atoms): 25 to 181 s each on 16 vCPUs (AMD EPYC, Intel Xeon).", "rev-vdW-DF2 single point on a slab, with a search for lower electronic states, 4 runs (90 to 96 atoms): 59 to 558 s each on 16 vCPUs (AMD EPYC, Intel Xeon).", "r²SCAN+rVV10 single point on a slab, with a search for lower electronic states, 2 runs (90 to 96 atoms): 132 to 238 s each on 16 vCPUs (AMD EPYC, Intel Xeon).", "optB88-vdW single point on a slab, with a search for lower electronic states, 2 runs (90 to 96 atoms): 48 to 154 s each on 16 vCPUs (AMD EPYC, Intel Xeon).", "RPBE single point on a slab, with a search for lower electronic states, 2 runs (90 to 96 atoms): 38 to 157 s each on 16 vCPUs (AMD EPYC, Intel Xeon).", "rev-vdW-DF2 force constants of an adsorbate by finite differences in the DFT code (96 atoms): 819 s on 16 vCPUs (AMD EPYC)."]}